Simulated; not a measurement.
{"formula": "Mg2GeO4", "space_group": "Fd-3m", "property": "point defect", "of": {"defect": "interstitial O"}, "method": {"name": "HSE06 supercell at one k-point, with the atoms held where r²SCAN left them after a search in PBEsol, and corrected for its size", "program": "VASP 6.6.1, with our DFT code for the band gap and the permittivities, and pydefect 0.10.1 for the correction", "known_error": "This sort of defect wasn't checked systematically, but donors' levels deeper than 0.1 eV were 0.3 eV from measured ones on average, and anion vacancies' 0.5 eV."}, "notes": ["Each charge's spin was chosen in PBEsol, at a k-point that splits degenerate levels, so a higher one may be the true one. Only its likeliest places were calculated, so a lower one may have been missed. Only the nearest neighbours are listed, so longer bonds may be left out.", "The remaining notes are on the crystal's structure and ground state.", "The measured crystal that matches it was made under high pressure, and may be only metastable at normal pressure.", "The gap in r²SCAN is typically 20 to 30% too narrow, by our tests."], "caution": "Some of these results are doubtful; see the notes after them.", "structure": {"origin_choice": 2, "cell": {"a": 8.248}, "sites": [["Mg", "16c", 0, 0, 0], ["Ge", "8b", 0.375, 0.375, 0.375], ["O", "32e", 0.2502, 0.2502, 0.2502]], "relaxed_in": "r²SCAN", "starting_structure": "a measured one from the Crystallography Open Database"}, "values": {"host_band_gap_eV": 5.22, "stable_charges": [1, 0, -2], "further_charges_may_be_stable": true, "transition_levels": [{"charges": "+1/0", "above_valence_band_eV": 1.08, "below_conduction_band_eV": 4.14}, {"charges": "0/-2", "above_valence_band_eV": 4.32, "below_conduction_band_eV": 0.9}]}, "ground_state": {"method": "r²SCAN", "program": "our DFT code", "energy_above_hull_meV_per_atom": 0, "magnetic_order": "none"}, "notes_on_the_results": {"notes": ["Charges from +2 to −2 were calculated, in a supercell of 84 atoms whose images lie 10.1 Å apart. There, at one mean-value k-point, away from Γ, VASP relaxed 16 defect structures with PBEsol, and then, with r²SCAN, the best at each charge that the defect held. A relaxation stops, often at its first step in the second functional, once it is predicted to gain under 4 meV more in the first or 8 meV in the second, and that gain is counted. One that runs out of steps may have up to 50 meV left. The size correction (after Kumagai and Oba) uses a static permittivity of 8.0.", "VASP then ran HSE06 on five of the defect's structures and on the perfect cell, with the atoms held. Those are the states that were stable in r²SCAN or might become so, and the hybrid hasn't tested any other charge. The valence-band top is the perfect cell's highest level, moved by r²SCAN's step from its k-point to the true top, and the gap of 5.2 eV is HSE06's by our DFT code.", "The study in r²SCAN has these doubts. At a charge of +2, but for the move of the valence-band top to HSE06's, holes are bound hardly more deeply than in the perfect crystal, if at all, and may lie on the host. So that charge isn't counted. Whether a charge more positive than +1 is stable isn't known, since that turns on an energy that this method can't give. The hybrid ran only on its structures, so a level beside a charge of +2 isn't settled here either.", "As the Fermi level rises through the gap, the defect's charge goes from +1 to 0, then −2. (+1/0) lies 1.08 eV above the valence-band top and 4.14 eV below the conduction-band bottom. (0/−2) lies 4.32 eV above the valence-band top and 0.90 eV below the conduction-band bottom. It takes more than one electron at once (negative U), and there the charge −1 lies 0.35 eV higher.", "Counting from the valence-band top, the study from r²SCAN's energies, in the same gap, has (+2/+1) at 0.08 eV; (+1/0) at 1.32 eV; (0/−2) at 4.25 eV. Not all of that study's levels are settled.", "At a charge of −2, it has 2 Ge at 1.79 to 1.82 Å, 2 Mg at 2.07 to 2.12 Å and 1 O at 2.13 Å. At a charge of 0, it has 1 O at 1.42 Å. At a charge of +1, with one unpaired electron and 75% of the atoms' spin on two O, it has 1 O at 1.36 Å.", "At a charge of +1, HSE06 leaves a force of 1.3 eV/Å, net of any in the perfect cell, on an atom, so that state might gain up to some tenths of an eV by relaxing.", "HSE06 often makes so wide a gap too narrow, by a few tenths of an eV or, in the widest, by over 2 eV, so levels may lie further from one edge or both than is given, and one just inside the true gap may be missed.", "The remaining notes are on the crystal's structure and ground state.", "Learned potentials relaxed some other structures of this formula and put them higher, and DFT didn't calculate them, so one may still be lower."]}, "run_times": {"this_property": ["Our DFT code, r²SCAN single point (14 atoms, 4×4×4 k-mesh): 2 s on 4 vCPUs (AMD EPYC).", "Our DFT code, HSE06 single point (14 atoms, 4×4×4 k-mesh): 8 s on 16 vCPUs (AMD EPYC).", "Our DFT code, r²SCAN single point with band energies (14 atoms, 5×5×5 k-mesh, bands at 4 k-points): 2 s on 4 vCPUs (AMD EPYC).", "Our DFT code, r²SCAN DFPT Γ-point phonons, permittivity and Born charges with their ground state (14 atoms, 4×4×4 k-mesh, 4×4×4 k-mesh for the field's response in a reduced basis): 1.7 min on 16 vCPUs (Intel Xeon).", "pydefect, finite-size charge corrections, 19 runs: 1 to 2 s each on 4 vCPUs, summing to 37 s.", "Its runs, timed or not, include those on the perfect crystal, and the semilocal search for the defect's structures."]}}